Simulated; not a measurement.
{"series": "WBr5* → WBr4* + Br*, on the clean faces of conductors", "what_changes": "the face", "about": "These values are gathered from the members' own records, and the series may have further members that aren't given here. A pair of members is compared in the methods that have both. The methods disagree on it if two put it in opposite orders, each by more than any stated margin, and it's otherwise too close to tell if one is within that margin. Signs are counted likewise. A percentage is null where the mean size is within the margin. Agreement between methods doesn't show that they're right.", "quantities": [{"quantity": "the reaction's energy, in eV", "methods_and_checks": ["Plane-wave PAW DFT. rev-vdW-DF2 made the structures and vibrations, from starts that learned potentials proposed, and r²SCAN+rVV10, optB88-vdW and RPBE are single points on those structures. optB88-vdW is close kin to rev-vdW-DF2, so their agreement shows little, and RPBE has no dispersion, so it binds large fragments too weakly. A star marks what is adsorbed. Each fragment is alone in its cell on a clean face, where a film that grows is crowded and rough. Energies are electronic, with no zero-point energy unless they say so. Against 9 binding energies of H, O and small molecules on Ru, Rh and Ir, derived from measurements, the mean absolute error was 0.33 eV (29% of the mean size) in rev-vdW-DF2, 0.49 (43%) in r²SCAN+rVV10, 0.33 (29%) in optB88-vdW and 0.29 (25%) in RPBE. In rev-vdW-DF2, all of them were too strong. RPBE's error is mostly that of NH₃ and two alkanes, which it binds too weakly or not at all. In rev-vdW-DF2, 7 differences between them of over 0.2 eV (0.61 on average) were 25% off, and 100% had the right sign. So rev-vdW-DF2 missed our pass mark (0.2 eV and 25%, with differences under 50% off and 85% right in sign). Trends between faces are barely tested. No measured case had a halogen, a precursor or a large ligand, or was on Mo or a compound. In all 26 whole reactions that were checked against tabulated enthalpies (of metal halides, carbonyls and RuO₄), all four methods put the way from the gaseous precursor to the film too far uphill, by a mean 1.6 to 1.9 eV a molecule (47% to 57% of the mean size). Their spread doesn't show this error, and how it's shared among the steps is unknown."], "members": [{"member": "W(110)", "rev-vdW-DF2": -1.13, "r²SCAN+rVV10": -1.24, "optB88-vdW": -1.11, "RPBE": -1.01}, {"member": "tetragonal WSi₂(112)", "note": "WBr4* moves distant atoms of the slab by up to 0.45 Å, so its energy may include a change of the face itself.", "rev-vdW-DF2": -0.63, "r²SCAN+rVV10": -0.44, "optB88-vdW": -0.63, "RPBE": -0.63}], "agreement": {"margin": 0.05, "all methods but RPBE": {"on_each_member's_sign": {"agree": 2, "disagree": 0}, "on_each_pair's_order": {"agree": 1, "disagree": 0}}, "all methods": {"on_each_member's_sign": {"agree": 2, "disagree": 0}, "on_each_pair's_order": {"agree": 1, "disagree": 0}}, "r²SCAN+rVV10 against rev-vdW-DF2": {"on_each_member's_sign": {"agree": 2, "disagree": 0}, "on_each_pair's_order": {"agree": 1, "disagree": 0}, "mean_difference": 0.04, "mean_absolute_difference_as_percent_of_the_mean_size": 17.0, "mean_absolute_difference_in_changes_between_members_as_percent_of_their_mean_size": 60.0}, "optB88-vdW against rev-vdW-DF2": {"on_each_member's_sign": {"agree": 2, "disagree": 0}, "on_each_pair's_order": {"agree": 1, "disagree": 0}, "mean_difference": 0.01, "mean_absolute_difference_as_percent_of_the_mean_size": 1.1, "mean_absolute_difference_in_changes_between_members_as_percent_of_their_mean_size": 4.0}, "RPBE against rev-vdW-DF2": {"on_each_member's_sign": {"agree": 2, "disagree": 0}, "on_each_pair's_order": {"agree": 1, "disagree": 0}, "mean_difference": 0.06, "mean_absolute_difference_as_percent_of_the_mean_size": 6.8, "mean_absolute_difference_in_changes_between_members_as_percent_of_their_mean_size": 24.0}}}, {"quantity": "the barrier, as the rise from the reactants to the highest of them, the top and the products, in eV", "methods_and_checks": ["Plane-wave PAW DFT. rev-vdW-DF2 made the structures and vibrations, from starts that learned potentials proposed, and r²SCAN+rVV10, optB88-vdW and RPBE are single points on those structures. optB88-vdW is close kin to rev-vdW-DF2, so their agreement shows little, and RPBE has no dispersion, so it binds large fragments too weakly. A star marks what is adsorbed. Each fragment is alone in its cell on a clean face, where a film that grows is crowded and rough. Energies are electronic, with no zero-point energy unless they say so. Against 15 barriers of small molecules on Ru, Rh, Ir and NiAl, derived from measurements (three are those of functionals that match molecular beams, one of them RPBE), the mean absolute error was 0.41 eV (46% of the mean size) in rev-vdW-DF2, 0.50 (55%) in r²SCAN+rVV10, 0.35 (39%) in optB88-vdW and 0.16 (18%) in RPBE. On average rev-vdW-DF2 put the 7 from the gas 0.56 eV (77%) too low, the 5 splittings on the surface 0.29 eV (31%) too low and the 3 recombinations 0.28 eV (22%) too high. In rev-vdW-DF2, 29 differences between them of over 0.2 eV (0.87 on average) were 58% off, and 86% had the right sign. So rev-vdW-DF2 missed our pass mark (0.2 eV and 25%, with differences under 50% off and 85% right in sign). RPBE met it. Trends between faces are barely tested. No measured case had a halogen, a precursor or a large ligand, or was on Mo or a silicide. In all 26 whole reactions that were checked against tabulated enthalpies (of metal halides, carbonyls and RuO₄), all four methods put the way from the gaseous precursor to the film too far uphill, by a mean 1.6 to 1.9 eV a molecule (47% to 57% of the mean size). Their spread doesn't show this error, and how it's shared among the steps is unknown."], "members": [{"member": "W(110)", "note": "Further bonds part past its top. On PET-MAD the molecule broke as it landed in 76 of 112 tries, so it probably also has a faster way to split than this one.", "rev-vdW-DF2": 0.02, "r²SCAN+rVV10": 0.02, "optB88-vdW": 0.03, "RPBE": 0.05}, {"member": "tetragonal WSi₂(112)", "note": "WBr4* moves distant atoms of the slab by up to 0.45 Å, so its energy may include a change of the face itself. ", "rev-vdW-DF2": 0.11, "r²SCAN+rVV10": 0.09, "optB88-vdW": 0.09, "RPBE": 0.0}], "agreement": {"margin": 0.05, "all methods but RPBE": {"on_each_member's_sign": {"agree": 1, "disagree": 0, "too_close_to_tell": 1}, "on_each_pair's_order": {"agree": 1, "disagree": 0}}, "all methods": {"on_each_member's_sign": {"agree": 0, "disagree": 0, "too_close_to_tell": 2}, "on_each_pair's_order": {"agree": 0, "disagree": 0, "too_close_to_tell": 1}}, "r²SCAN+rVV10 against rev-vdW-DF2": {"on_each_member's_sign": {"agree": 1, "disagree": 0, "too_close_to_tell": 1}, "on_each_pair's_order": {"agree": 1, "disagree": 0}, "mean_difference": -0.01, "mean_absolute_difference_as_percent_of_the_mean_size": 15.4, "mean_absolute_difference_in_changes_between_members_as_percent_of_their_mean_size": 22.2}, "optB88-vdW against rev-vdW-DF2": {"on_each_member's_sign": {"agree": 1, "disagree": 0, "too_close_to_tell": 1}, "on_each_pair's_order": {"agree": 1, "disagree": 0}, "mean_difference": -0.005, "mean_absolute_difference_as_percent_of_the_mean_size": 23.1, "mean_absolute_difference_in_changes_between_members_as_percent_of_their_mean_size": 33.3}, "RPBE against rev-vdW-DF2": {"on_each_member's_sign": {"agree": 0, "disagree": 0, "too_close_to_tell": 2}, "on_each_pair's_order": {"agree": 0, "disagree": 0, "too_close_to_tell": 1}, "mean_difference": -0.04, "mean_absolute_difference_as_percent_of_the_mean_size": 107.7, "mean_absolute_difference_in_changes_between_members_as_percent_of_their_mean_size": 155.6}}}]}